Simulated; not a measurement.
{"formula": "Ti5Bi2", "space_group": "C2/m", "property": "orbital make-up of the electronic states", "method": {"name": "r²SCAN, with Löwdin's projections of the states", "program": "our DFT code", "known_error": "In our tests on 61 crystals, our DFT code and VASP agreed within 0.05 eV on a centre and 1 point on a share nine times in ten, but another choice of orbitals often changes a share by 10 to 60% of itself, and typically moves a centre by 0.1 eV, or by 0.3 for an early metal's d and 0.7 for a metal's p."}, "notes": ["Our DFT code projects the states on free atoms' orbitals, made orthogonal by Löwdin's method, and our own script averages over energy, so counts and shares are approximate.", "A shell's centre is the mean energy of the middle 80% of its filled states, over all its element's atoms, and its marks are the means around their 10% and 90% points. Its count includes its share of the bonds, so a formally empty shell has one too.", "Energies are from the Fermi level, and states are counted down to −17 eV. A shell may have gaps between its marks, so its centre is a mean and needn't be a level. Weight in a distant band can pull a mark far out, and the centre too.", "Densities of states are of both spins, and are converged to about 5%, except beside narrow peaks and in dips. Those at the Fermi level are averaged over about 0.1 eV, so beside a steep edge they take in its tail.", "The rest of the states lies in shells that aren't named, such as most elements' outer s, or in no orbital, as between the atoms. Most metals' empty p shells aren't projected on, so their neighbours' counts and shares take in part of that weight.", "These states are calculated without spin–orbit coupling, which would split Bi 6p.", "The remaining notes are on the crystal's structure and ground state.", "r²SCAN can give a metal moments that are too large, or that the real one lacks, and can choose the wrong order."], "structure": {"cell": {"a": 9.838, "b": 3.748, "c": 7.275, "beta": 96.22}, "sites": [["Ti", "2a", 0, 0, 0], ["Ti", "4i", 0.14, 0, 0.4242], ["Ti", "4i", 0.3004, 0, 0.867], ["Bi", "4i", 0.4151, 0, 0.2749]], "relaxed_in": "r²SCAN", "starting_structure": "a calculated one from the Alexandria database"}, "values": {"filled_shells": {"Ti 3d": {"electrons_per_atom": 3.0, "centre_eV": -1.3, "lower_mark_eV": -3.8, "upper_mark_eV": -0.3}, "Bi 6s": {"electrons_per_atom": 1.6, "centre_eV": -11.97, "lower_mark_eV": -12.7, "upper_mark_eV": -9.1}, "Bi 6p": {"electrons_per_atom": 3.7, "centre_eV": -3.86, "lower_mark_eV": -5.5, "upper_mark_eV": -1.8}}, "states_at_the_fermi_level_per_eV_per_atom": 0.84, "mean_states_per_eV_per_atom_in_ranges_from_the_fermi_level": {"−1.5 to 0 eV": 1.16, "−0.3 to 0 eV": 0.82, "0 to 0.3 eV": 0.73, "0 to 1.5 eV": 1.07}, "shares_at_the_fermi_level_percent": {"Ti 3d": 88, "Bi 6p": 3, "Bi 6s": 1, "the rest": 8}, "states_at_the_fermi_level_per_eV_per_atom_of_its_element": {"Ti 3d": 1.04, "Bi 6s": 0.018, "Bi 6p": 0.089}}, "ground_state": {"method": "r²SCAN", "program": "our DFT code", "energy_above_hull_meV_per_atom": 48, "magnetic_order": "antiferromagnetic"}, "notes_on_the_results": {"notes": ["Within 1.5 eV of the Fermi level the density of states, per eV and atom and averaged over about 0.1 eV, is highest (1.62) at −0.95 eV. It stays above half of that from −1.53 to −0.28 eV, which reaches beyond those 1.5 eV. Within 1.5 eV of the Fermi level it is lowest (0.71) at +0.20 eV."]}, "run_times": {"this_property": ["Our DFT code, r²SCAN single point with density of states (14 atoms, 240 k-points, 1,485-point k-mesh for the density of states, spin-polarised): 5.0 min on 16 vCPUs (AMD EPYC)."]}}